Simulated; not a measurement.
{"formula": "La4SnAs2Te", "space_group": "P2/m", "property": "band gap", "method": {"name": "HSE06, without phonons or spin–orbit coupling, but for the values that name the coupling", "program": "dft", "known_error": "In our tests HSE06 closed several narrow gaps, of up to 0.3 eV, and an optical one of 0.75 eV. A zero can also be false where the real crystal has a lower symmetry."}, "notes": ["The calculation keeps the crystal's symmetry, so it could miss a gap that needs orbitals or charges to order, or atoms to pair."], "values": {"band_gap_eV": 0.0, "band_gap_with_spin_orbit_eV": 0.0}, "structure": {"cell": {"a": 7.768, "b": 4.426, "c": 7.839, "beta": 108.79}, "sites": [["La", "2m", 0.2381, 0, 0.7297], ["La", "2n", 0.2544, 0.5, 0.2672], ["Sn", "1a", 0, 0, 0], ["As", "1f", 0, 0.5, 0.5], ["As", "1g", 0.5, 0, 0.5], ["Te", "1e", 0.5, 0.5, 0]], "relaxed_in": "r²SCAN+rVV10", "starting_structure": "a calculated one from the Alexandria database"}, "ground_state": {"method": "r²SCAN+rVV10", "program": "dft", "energy_above_hull_meV_per_atom": 38, "band_gap_eV": 0.0, "band_gap_with_spin_orbit_eV": 0.0, "magnetic_order": "none"}, "notes_on_the_results": {"notes": ["When HSE06 is made self-consistent with spin–orbit coupling, any gap is still under 0.05 eV."]}, "run_times": {"this_property": ["HSE06 single point with band energies (8 atoms, 54 k-points, bands at 14 k-points): 30 s on 16 vCPUs (AMD EPYC).", "HSE06+SOC single point with band energies (8 atoms, 54 k-points, bands at 2 k-points): 2.0 min on 32 vCPUs (AMD EPYC).", "Together these used 71 vCPU-minutes."]}}